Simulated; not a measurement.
{"formula": "Ba3Lu2O5Te", "space_group": "P4/mmm", "property": "band gap", "method": {"name": "HSE06, without phonons or spin–orbit coupling, but for the values that name the coupling", "program": "dft", "known_error": "In our tests on 150 semiconductors to which it gave 1 to 4 eV, HSE06 missed the measured gap by 0.3 eV on average, and was up to about 1 eV too narrow in ionic ones."}, "notes": ["The change that spin–orbit coupling makes to the gap is from HSE06 made self-consistent with it.", "In our tests on 16 gaps under 4 eV, HSE06 with the coupling was 0.2 eV narrower than measured on average, and it can be 1 eV narrower in an ionic crystal."], "structure": {"cell": {"a": 4.364, "c": 11.771}, "sites": [["Ba", "1a", 0, 0, 0], ["Ba", "2g", 0, 0, 0.3353], ["Lu", "2h", 0.5, 0.5, 0.1756], ["O", "1c", 0.5, 0.5, 0], ["O", "4i", 0, 0.5, 0.197], ["Te", "1d", 0.5, 0.5, 0.5]], "relaxed_in": "r²SCAN", "starting_structure": "a calculated one, made by putting other elements into a structure from the Materials Project or the Crystallography Open Database and relaxing it with the learned potential PET-OMat"}, "values": {"band_gap_eV": 3.0, "gap_type": "direct", "valence_top_at": "Γ", "conduction_bottom_at": "Γ", "least_direct_gap_eV": 3.0, "band_gap_with_spin_orbit_eV": 2.72, "least_direct_gap_with_spin_orbit_eV": 2.72}, "ground_state": {"method": "r²SCAN", "program": "dft", "energy_above_hull_meV_per_atom": 0, "band_gap_eV": 2.52, "band_gap_with_spin_orbit_eV": 2.27, "magnetic_order": "none"}, "run_times": {"this_property": ["HSE06 single point with band energies (11 atoms, 50 k-points, bands at 3 k-points): 10 s on 16 vCPUs (AMD EPYC).", "HSE06 single point (11 atoms, 16 k-points): 9 s on 16 vCPUs (Intel Xeon).", "HSE06+SOC single point (11 atoms, 16 k-points): 21 s on 16 vCPUs (AMD EPYC).", "Together these used 11 vCPU-minutes."]}}